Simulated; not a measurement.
{"formula": "Zr2In9", "space_group": "P-3m1", "property": "relaxed structure and formation energy", "method": {"name": "r²SCAN", "program": "dft", "known_error": "On alloys and other crystals with few anions or none in our tests, it missed measured formation enthalpies by 0.05 eV per atom and volumes by 1.5% on average. Its competing phases and elements may have used any of our builds. Put on one zero, their energies agreed within 0.13 meV per atom in nine of ten, but about one magnetic run in fifty ended in another state."}, "notes": ["A learned potential took the relaxation's first steps, and DFT finished it. No distortion of lower symmetry was looked for, except any that an order of spins or orbitals brings, so the crystal may be unstable against one.", "The hull is built from a list of measured and predicted phases of these elements, in the same method. Most of those were relaxed by a learned potential and then loosely by DFT, which in a few left the potential's cell as it was.", "In our tests the cohesive energies of 22 transition metals missed by 0.4 eV per atom on average, and a compound carries its elements' errors in proportion.", "The states at the Fermi level are averaged over about 0.1 eV.", "A label such as In1 counts that element's sites, in the structure's order.", "The formation energy is relative to ω-Zr (lower in r²SCAN than its usual form) and tetragonal In.", "Our list of phases has no other structure of this formula, so none was compared."], "values": {"formation_energy_eV_per_atom": -0.237, "energy_above_hull_meV_per_atom": 24, "cohesive_energy_eV_per_atom": 3.23, "band_gap_eV": 0.0, "states_at_fermi_level_per_eV_per_atom": 0.48, "unenhanced_sommerfeld_coefficient_mJ_per_K2_per_mol_of_atoms": 1.12, "density_g_per_cm3": 7.62, "volume_Å3_per_atom": 24.08, "magnetic_order": "none", "dimensions_of_bonding": 3, "is_polar": false, "nearest_neighbours_Å": {"In–In": 3.08, "Zr–In": 3.1}, "neighbours": {"Zr": "12 In (3 at 3.10, 6 at 3.13 and 3 at 3.29 Å) [cuboctahedron]", "In1": "2 Zr at 3.10 Å and 8 In (4 at 3.13 and 4 at 3.15 Å)", "In2": "8 In at 3.08 to 3.22 Å and 3 Zr (2 at 3.13 and 1 at 3.29 Å)"}, "lowest_mixture_of_other_formulas": [{"formula": "ZrIn6", "space_group": "P6_3/mmc", "share_of_atoms": 0.636, "formation_energy_eV_per_atom": -0.219, "structure_is_from": "our own calculations"}, {"formula": "ZrIn3", "space_group": "I4/mmm", "share_of_atoms": 0.364, "formation_energy_eV_per_atom": -0.335, "structure_is_from": "the Materials Project"}], "energy_above_that_mixture_meV_per_atom": 24}, "structure": {"cell": {"a": 6.251, "c": 7.83}, "sites": [["Zr", "2d", "1/3", "2/3", 0.3223], ["In", "3e", 0.5, 0, 0], ["In", "6i", 0.1641, 0.8359, 0.6712]], "relaxed_in": "r²SCAN", "before_relaxation": {"source": "a guess, made by putting other elements into another crystal's structure, and relaxing or resizing it with learned potentials", "space_group": "P-3m1", "cell": {"a": 6.263, "c": 7.805}, "sites": [["Zr", "2d", "1/3", "2/3", 0.325], ["In", "3e", 0.5, 0, 0], ["In", "6i", 0.1639, 0.8361, 0.6719]]}}, "notes_on_the_results": {"notes": ["The relaxed crystal is itself among the listed phases, one built by analogy with a form of Ir₂Ga₉.", "No lower state came from starting with parallel or opposed spins."]}, "run_times": {"relaxation_and_ground_state": ["The learned potential PET-MAD, first guess at the structure, which DFT may not use (11 atoms): 13 s on 4 vCPUs (AMD EPYC).", "r²SCAN single point, 6 runs (11 atoms): from 7 s (144 k-points, light settings) to 19 s (144 k-points, spin-polarised, light settings) on 4 vCPUs (AMD EPYC), summing to 81 s.", "r²SCAN single point, 4 runs (22 atoms, 72 k-points, spin-polarised, light settings): 9 to 15 s each on 16 vCPUs, summing to 49 s.", "r²SCAN relaxation, 2 runs (11 atoms, 5 steps): 10 s (144 k-points) and 15 s (448 k-points) on 16 vCPUs (AMD EPYC).", "r²SCAN single point with band energies (11 atoms, 240 k-points, bands at 117 k-points): 13 s on 16 vCPUs (AMD EPYC).", "Together these used 29 vCPU-minutes."]}}